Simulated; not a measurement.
{"formula": "Sc6Ir5Pd", "space_group": "Cmmm", "property": "Mössbauer parameters", "of": {"nucleus": "193Ir"}, "method": {"name": "r²SCAN", "program": "our DFT code", "known_error": "In our tests its isomer shifts missed 7 measured ones by 0.12 mm/s on average, of a range of 2.5, but none was in an alloy."}, "notes": ["The parameters are for atoms at rest. They are calculated with harder PAW data than usual. Velocities are for the γ ray of 73 keV. The splitting has the sign of eQVzz, for the ground level's tabulated quadrupole moment Q of +751 mb (Stone, IAEA, INDC(NDS)-0833, 2021). A site's number counts its element's sites in the structure's order.", "The hyperfine field rests on the calculated magnetic order, leaves out its orbital and dipolar parts, which can be as large, and isn't given as a value. It has hardly been tested at this nucleus, and may be several times off.", "The isomer shift is against Ir metal, from the density at the nucleus by a straight line that is fitted to the measured shifts of 7 sites. So few sites make the known error itself unsure, and five of them are complex ions, which we calculated in salts of our own choice. We have compared this nucleus's splitting with measurement in only one oxide, where they agreed.", "Spin–orbit coupling is left out, which can move the gradients at and beside Ir. In our tests it moved some heavy elements' by next to nothing, and Bi's in Bi₂Se₃ by over half.", "In our repeats, our DFT code's and VASP's largest splittings of this nucleus differed by over a quarter in 8 of 34 crystals."], "caution": "Some of these results are doubtful; see the notes after them.", "values": {"sites": {"Ir1": {"isomer_shift_mm_per_s": 1.39, "contact_hyperfine_field_T": null}, "Ir2": {"isomer_shift_mm_per_s": 1.03, "contact_hyperfine_field_T": null}, "Ir3": {"isomer_shift_mm_per_s": 1.45, "contact_hyperfine_field_T": null}}, "mean_isomer_shift_mm_per_s": 1.27}, "structure": {"cell": {"a": 4.579, "b": 13.739, "c": 6.394}, "sites": [["Sc", "4k", 0, 0, 0.248], ["Sc", "8n", 0, 0.3321, 0.2498], ["Ir", "2b", 0.5, 0, 0], ["Ir", "4i", 0, 0.1665, 0], ["Ir", "4j", 0, 0.1661, 0.5], ["Pd", "2c", 0.5, 0, 0.5]], "relaxed_in": "r²SCAN", "starting_structure": "a calculated one from the Alexandria database"}, "ground_state": {"method": "r²SCAN", "program": "our DFT code", "energy_above_hull_meV_per_atom": 4, "magnetic_order": "ferromagnetic", "kind_of_order_is_decided_in_this_method": false}, "notes_on_the_results": {"notes": ["The run for the nuclei lost most of the crystal's weak moments, so its values aren't those of the magnetic state.", "At Ir1 the quadrupole splitting comes out as 0.16 mm/s in size. That isn't given as a value, since a coarser mesh of k-points changes it by 0.15 mm/s.", "At Ir1 the calculation gives a contact hyperfine field of zero.", "At Ir2, a coarser mesh of k-points changes the quadrupole splitting by 0.14 mm/s.", "At Ir2 the calculation gives a contact hyperfine field of zero.", "At Ir3, a coarser mesh of k-points changes the quadrupole splitting by 0.09 mm/s.", "At Ir3 the calculation gives a contact hyperfine field of zero.", "By Löwdin's projections, Ir2's d orbitals hold 8.12 electrons, and dxy + dx²−y² − (dxz + dyz)/2 − dz² is +0.02, with z along the axis of Vzz; Ir3's d orbitals hold 8.15 electrons, and dxy + dx²−y² − (dxz + dyz)/2 − dz² is +0.06, with z along the axis of Vzz. These counts move charge from anions to cations, so they compare only between sites with like neighbours, and to about 0.03 electron. A positive imbalance makes Vzz more positive, but uneven p orbitals, which aren't counted, often outweigh it.", "The remaining notes are on the crystal's structure and ground state.", "The magnetic order is undecided, since a rougher run with opposed spins, which are slight within the atomic spheres, ended near or below parallel spins and wasn't followed up. DFT often gives a metal weak moments that the real one lacks, so this one's may not be real."]}, "run_times": {"this_property": ["Our DFT code, r²SCAN single point with electric field gradients, 2 runs (12 atoms, spin-polarised, 800 eV cutoff): 85 s (432 k-points) and 3.2 min (960 k-points) on 16 vCPUs (AMD EPYC).", "Our DFT code, r²SCAN single point (12 atoms, 432 k-points, spin-polarised): 49 s on 16 vCPUs (AMD EPYC).", "Together these used 88 vCPU-minutes."]}}